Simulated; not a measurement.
{"formula": "Sr2Pd4PtSn3", "space_group": "P-4m2", "property": "plasma frequency and Fermi velocity", "method": {"name": "r²SCAN", "program": "The DFT code and BoltzTraP2 26.3.1", "known_error": "In our tests on 28 metals, its plasma frequencies missed the measured ones by 13% in the median and were mostly too high, most of all in the magnets Fe and FeSn, at 1.7 and 2.6 times the measured."}, "notes": ["BoltzTraP2 interpolated the bands from 594 irreducible k-points. The sums over the Fermi surface are at 300 K, without spin–orbit coupling. The plasma frequency is Drude's, unscreened. All electrons are taken to have one mean free path λ, which isn't calculated. Correlations that make electrons heavier are left out."], "structure": {"cell": {"a": 4.441, "c": 11.284}, "sites": [["Sr", "2g", 0, 0.5, 0.2632], ["Pd", "1a", 0, 0, 0], ["Pd", "1b", 0.5, 0.5, 0], ["Pd", "2g", 0, 0.5, 0.6399], ["Pt", "1c", 0.5, 0.5, 0.5], ["Sn", "1d", 0, 0, 0.5], ["Sn", "2g", 0, 0.5, 0.8723]], "relaxed_in": "r²SCAN", "starting_structure": "a calculated one from the Alexandria database"}, "values": {"plasma_frequency_eV": 4.86, "rms_fermi_velocity_1e5_m_per_s": 6.26, "resistivity_times_mean_free_path_1e-16_ohm_m2": 13.3, "lowest_plasma_frequency_eV": 3.53, "highest_plasma_frequency_eV": 5.4, "resistivity_times_mean_free_path_along_best_axis_1e-16_ohm_m2": 11.0, "resistivity_times_mean_free_path_along_worst_axis_1e-16_ohm_m2": 23.2}, "ground_state": {"method": "r²SCAN", "program": "dft", "energy_above_hull_meV_per_atom": 80, "magnetic_order": "none"}, "notes_on_the_results": {"notes": ["The plasma frequency is 5.40 eV in the ab plane and 3.53 along c, with a root mean square of 4.86. On their own k-mesh, these sums have 0.51 states per eV and atom at the Fermi level.", "The resistivity times λ is 11.0 × 10⁻¹⁶ Ω m² in the ab plane and 23.2 along c, with a harmonic mean of 13.3."]}, "run_times": {"this_property": ["r²SCAN single point with band energies (10 atoms, 196 k-points, bands at 45 k-points): 35 s on 4 vCPUs (AMD EPYC).", "r²SCAN single point with band energies, 6 runs (10 atoms, 196 k-points): from 17 s (bands at 105 k-points) to 47 s (bands at 594 k-points) on 16 vCPUs (AMD EPYC), summing to 3.2 min.", "BoltzTraP2, band interpolation and Boltzmann transport, 4 runs (10 atoms, 9 bands): from 6 s (45 irreducible k-points) to 8 s (594 irreducible k-points) on 4 vCPUs (AMD EPYC), summing to 26 s.", "Together these used 55 vCPU-minutes."]}}